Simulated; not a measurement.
{"formula": "Ca2Au3InAl4", "space_group": "P-4m2", "property": "plasma frequency and Fermi velocity", "method": {"name": "r²SCAN", "program": "The DFT code and BoltzTraP2 26.3.1", "known_error": "In our tests on 28 metals, its plasma frequencies missed the measured ones by 13% in the median and were mostly too high, most of all in the magnets Fe and FeSn, at 1.7 and 2.6 times the measured."}, "notes": ["BoltzTraP2 interpolated the bands from 654 irreducible k-points. The sums over the Fermi surface are at 300 K, without spin–orbit coupling. The plasma frequency is Drude's, unscreened. All electrons are taken to have one mean free path λ, which isn't calculated. Correlations that make electrons heavier are left out."], "values": {"plasma_frequency_eV": 5.51, "rms_fermi_velocity_1e5_m_per_s": 7.73, "resistivity_times_mean_free_path_1e-16_ohm_m2": 12.8, "lowest_plasma_frequency_eV": 4.37, "highest_plasma_frequency_eV": 6.0, "resistivity_times_mean_free_path_along_best_axis_1e-16_ohm_m2": 10.8, "resistivity_times_mean_free_path_along_worst_axis_1e-16_ohm_m2": 20.7}, "structure": {"cell": {"a": 4.341, "c": 11.004}, "sites": [["Ca", "2g", 0, 0.5, 0.2562], ["Au", "1a", 0, 0, 0], ["Au", "2g", 0, 0.5, 0.6276], ["In", "1b", 0.5, 0.5, 0], ["Al", "1c", 0.5, 0.5, 0.5], ["Al", "1d", 0, 0, 0.5], ["Al", "2g", 0, 0.5, 0.8531]], "relaxed_in": "r²SCAN", "starting_structure": "a calculated one from the Alexandria database"}, "ground_state": {"method": "r²SCAN", "program": "dft", "energy_above_hull_meV_per_atom": 45, "magnetic_order": "none"}, "notes_on_the_results": {"notes": ["The plasma frequency is 6.00 eV in the ab plane and 4.37 along c, with a root mean square of 5.51. On their own k-mesh, these sums have 0.40 states per eV and atom at the Fermi level.", "The resistivity times λ is 10.8 × 10⁻¹⁶ Ω m² in the ab plane and 20.7 along c, with a harmonic mean of 12.8."]}, "run_times": {"this_property": ["r²SCAN single point with band energies (10 atoms, 256 k-points, bands at 50 k-points): 54 s on 4 vCPUs (Intel Xeon).", "r²SCAN single point with band energies, 6 runs (10 atoms, 256 k-points): from 15 s (bands at 105 k-points) to 32 s (bands at 320 k-points) on 16 vCPUs (AMD EPYC), summing to 2.1 min.", "BoltzTraP2, band interpolation and Boltzmann transport, 4 runs (10 atoms, 7 bands): from 5 s (50 irreducible k-points) to 11 s (654 irreducible k-points) on 4 vCPUs (AMD EPYC), summing to 29 s.", "Together these used 40 vCPU-minutes."]}}